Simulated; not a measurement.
{"formula": "Pb2BrF3", "space_group": "C2/m", "property": "spin–orbit splittings at the band edges", "method": {"name": "r²SCAN with spin–orbit coupling", "program": "dft", "known_error": "In our tests on 11 semiconductors with no atom heavier than tellurium, r²SCAN's split-off energies were typically 5% under the measured ones (in Carrier and Wei, arXiv:cond-mat/0403409), while its gaps are usually too narrow, and its spin splittings have had only one test against measurement (Sakano et al., arXiv:1205.3005)."}, "notes": ["The bands, and so the gap, were made self-consistent with spin–orbit coupling, with no atom moved.", "The crystal has an inversion, which with time reversal keeps every level twofold, so no band's spins are split.", "Coordinates of k are in the reciprocal axes of the conventional cell.", "The remaining notes are on the crystal's structure and ground state.", "Without spin–orbit coupling, the gap in r²SCAN of a halide of Tl or Pb is typically about 10% too narrow.", "With spin–orbit coupling a gap in r²SCAN is usually too narrow, so it needn't be nearer the real one than the gap without."], "caution": "The crystal's structure or ground state is in some doubt; see the notes after the results.", "structure": {"cell": {"a": 16.726, "b": 4.313, "c": 7.861, "beta": 119.78}, "sites": [["Pb", "4i", 0.0211, 0, 0.2735], ["Pb", "4i", 0.2953, 0, 0.765], ["Br", "4i", 0.3571, 0, 0.2588], ["F", "4i", 0.0908, 0, 0.05], ["F", "4i", 0.1933, 0, 0.4206], ["F", "4i", 0.4387, 0, 0.7748]], "relaxed_in": "r²SCAN", "starting_structure": "a calculated one from the Alexandria database"}, "values": {"r²SCAN_gap_without_the_coupling_eV": 4.07, "r²SCAN_gap_with_the_coupling_eV": 3.72, "valence_top_at": "near k = (0.33, 0, −0.03)", "conduction_bottom_at": "Γ", "valence_spin_splitting_meV": 0, "valence_spin_splitting_coefficient_α_eV_Å": 0, "conduction_spin_splitting_meV": 0, "conduction_spin_splitting_coefficient_α_eV_Å": 0}, "ground_state": {"method": "r²SCAN", "program": "dft", "energy_above_hull_meV_per_atom": 16, "magnetic_order": "none"}, "notes_on_the_results": {"notes": ["Without the coupling, neither edge is a threefold level that lies clear of the other bands, so no split-off energy is given.", "The remaining notes are on the crystal's structure and ground state.", "Started from a learned potential's guess instead, DFT relaxes the crystal into another form, with space group C2/m and 20.29 Å³ per atom, which is 4 meV per atom lower."]}, "run_times": {"this_property": ["r²SCAN+SOC single point with band energies (12 atoms, 48 k-points, with a search for the band edges over many further k-points): 21 s on 16 vCPUs (Intel Xeon)."]}}